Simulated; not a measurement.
{"formula": "In2PoS2", "space_group": "I4_1md", "property": "refractive index and optical absorption", "method": {"name": "r²SCAN+rVV10 by independent particles, moved to HSE06's gap, without excitons, local fields, phonons or spin–orbit coupling", "program": "dft", "known_error": "In our tests on 54 crystals with direct gaps over 1.2 eV, it missed the refractive index measured below the gap by 3% on average, while Abbe numbers were about a quarter too high, and absorption near the edge was often only half the measured."}, "notes": ["If p, d or f levels of Po form a band edge, spin–orbit coupling mixes them, which can shrink the spread between polarisations.", "The onsets share the error of HSE06's gap. We have no test against measurement on compounds of Po or At, and in our tests on 56 of Tl, Pb or Bi, HSE06 without spin–orbit coupling missed the measured gap by 0.5 eV on average, and was usually too wide.", "The remaining notes are on the crystal's structure and ground state.", "Nearly all the compounds of Po from which the hull is built are copies of like elements' compounds, so a missing competing phase is likelier than usual.", "Without spin–orbit coupling, the gap in r²SCAN+rVV10 of a compound of Pb, Bi or Po can be far wider than the real one, as it is in PbTe and Bi₂Te₃.", "With spin–orbit coupling a gap in r²SCAN+rVV10 is usually too narrow, so it needn't be nearer the real one than the gap without."], "caution": "Some of these results are doubtful; see the notes after them.", "structure": {"cell": {"a": 7.611, "c": 10.77}, "sites": [["In", "8b", 0, 0.2272, 0], ["Po", "4a", 0, 0, 0.5728], ["S", "8b", 0, 0.2576, 0.2288]], "relaxed_in": "r²SCAN+rVV10", "starting_structure": "a guess, made by putting other elements into another crystal's structure, with its cell estimated from like compounds, by learned potentials and a fit to DFT's volumes"}, "values": {"refractive_index_at_long_wavelengths": 2.56, "electronic_permittivity": 6.56, "refractive_index_at_589_nm": 2.91, "refractive_index_at_589_nm_by_polarisation": {"across c": 2.93, "along c": 2.89}, "birefringence_at_long_wavelengths": 0.077, "birefringence_at_589_nm": 0.035, "abbe_number": null, "onset_of_direct_absorption_at_1_per_μm_eV": 2.12, "onset_above_band_gap_eV": 0.04, "onset_of_direct_absorption_at_10_per_μm_eV": 2.89, "direct_absorption_at_589_nm_per_μm": 0.76, "efficiency_of_an_ideal_solar_cell_0.5_μm_thick_by_direct_absorption_percent": 19.1}, "ground_state": {"method": "r²SCAN+rVV10", "program": "dft", "energy_above_hull_meV_per_atom": 24, "magnetic_order": "none"}, "notes_on_the_results": {"notes": ["Every transition is moved up by 0.42 eV, which makes the least direct gap 2.08 eV, as in HSE06. That is also its band gap.", "The transition across r²SCAN+rVV10's least direct gap, at Γ, is allowed: its Kane energy 2|p|²/m is 4.55 eV, as a mean over polarisations (6.8 across c and 0.00 along c). That is summed over the 2 transitions within about 0.03 eV of the lowest.", "Some polarisation reaches 1 per μm at 2.10 eV, and at 2.68 eV all of them do, a spread of 0.58 eV. By axis, it is first reached at 2.10 eV across c and 2.68 eV along c.", "Up to 9 eV, the mean ε₂, smoothed by 0.1 eV, has peaks of 6.0 at 3.5 eV and 12 at 4.8 eV.", "Light of 589 nm lies above the direct gap, so the index there is the real part of a complex one, which we haven't tested and which can change fast with the wavelength. The mean index rises by 0.2529 from 656 to 486 nm, for an Abbe number of 7.6, which doesn't count, since the crystal absorbs at or near those wavelengths.", "Sunlight (AM1.5G) offers 12.9 mA/cm² above the band gap of 2.08 eV, of which a film 500 nm thick on a mirror, with no reflection at its front, absorbs 11.7. With only the radiative loss of a perfect absorber with that gap, a film's efficiency would be 19.1%.", "Spin–orbit coupling, which is left out, narrows the least direct gap by 0.37 eV, and may move the onsets by as much. The absorption at 589 nm could then be much stronger. A solar cell's efficiency could be far from this one."]}, "run_times": {"this_property": ["HSE06 single point with band energies (10 atoms, 3×3×3 k-mesh, bands at 4 k-points): 21 s on 16 vCPUs (AMD EPYC).", "r²SCAN+rVV10 single point with independent-particle optics, 2 runs (10 atoms, 75 k-points): 42 s (1 k-point for the optics, 20 empty bands) and 4.9 min (55 empty bands, k·p interpolation between the k-points) on 4 vCPUs (Intel Xeon).", "Together these used 28 vCPU-minutes."]}}